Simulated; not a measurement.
{"formula": "YNi4Sn", "space_group": "F-43m", "property": "optical response and colour of a metal", "method": {"name": "r²SCAN", "program": "dft", "known_error": "In our tests on 21 metals, its reflectance near 633 nm missed the measured one by 4 percentage points in the median, but by 19 to 28 in copper, TiN and AuAl₂, and in an earlier test by 38 in VN."}, "notes": ["The spectrum is that of independent particles, without local fields or spin–orbit coupling. The free electrons' damping isn't calculated, but taken as 0.1 eV. The transitions between bands are smeared by 0.1 eV, and their lifetimes, which would smooth peaks and dips, are left out.", "A reflectance is a flat surface's at normal incidence, and the colour is that of its mirror reflection in daylight. They and ε are means over polarisations. The film is free-standing and has that mean ε, and the sunlight is AM1.5G. The sphere is far smaller than the wavelength, and a value for a range is a mean over photon energy. The dip is the lowest clear local minimum from 390 to 750 nm, and its place is only rough.", "The lowest plasmon is taken as the first energy at which ε₁ rises through zero with an ε₂ under 2, or under 5 if that zero is sharp. The strongest peak of energy loss can lie far higher. Over 8 eV ε₁ often grazes zero, so the plasmon can be many eV wide, and another zero could have counted. Its energy hasn't been tested against measurement."], "caution": "The crystal's structure or ground state is in some doubt; see the notes after the results.", "structure": {"cell": {"a": 6.997}, "sites": [["Y", "4a", 0, 0, 0], ["Ni", "16e", 0.6242, 0.6242, 0.6242], ["Sn", "4c", 0.25, 0.25, 0.25]], "relaxed_in": "r²SCAN", "starting_structure": "a calculated one from the Open Quantum Materials Database"}, "values": {"unscreened_plasma_energy_of_free_electrons_eV": 3.02, "lowest_plasmon_eV": 14.45, "interband_onset_eV": null, "reflectance_percent": {"450 nm": 53, "550 nm": 54, "633 nm": 50, "650 nm": 50}, "permittivity_at_633_nm": {"ε1": 5.1, "ε2": 20}, "dip_in_reflectance": {"wavelength_nm": 410, "reflectance_percent": 44}, "interband_ε2": {"0.5 eV": 74, "0.75 eV": 43, "1 eV": 37, "1.25 eV": 33, "1.5 eV": 16, "2 eV": 20, "3 eV": 13, "5 eV": 9.6}, "colour_CIELAB": {"L*": 78, "a*": -3, "b*": 1, "C*": 4}, "sunlight_absorbed_by_an_opaque_piece_percent": 42, "daylight_through_a_10_nm_film_percent": 21, "absorption_of_a_small_sphere_in_water_um2_per_um3": {"400 to 700 nm": 14, "700 to 1350 nm": 6.0}, "mean_interband_ε2_from_800_to_2500_nm": 39}, "ground_state": {"method": "r²SCAN", "program": "dft", "energy_above_hull_meV_per_atom": 49, "magnetic_order": "none"}, "notes_on_the_results": {"notes": ["The mean ε₁ first rises through zero at 1.56 eV, but with an ε₂ of 16 that is too damped to count as a plasmon. The lowest zero that is sharp, or has little loss, is the plasmon at 14.45 eV.", "Up to 8 eV, the mean ε₂ of the transitions between bands has a local peak of 22 at 2.2 eV. It is already over 1 at 0.3 eV, the lowest energy that is looked at, so no onset is given. A clear window, in which it stays under 1 just above the plasmon, is looked for only where the plasmon lies under 5 eV.", "Between 0.5 and 5 eV, a small sphere of it in water absorbs with its most prominent peak at 2.90 eV, where its cross-section for each volume is 23 μm² per μm³ and ε is −0.23 + 13i. By 5 eV that cross-section has risen further, to 56. The sphere's plasmon needs ε₁ near −3.5 and a small ε₂.", "The remaining notes are on the crystal's structure and ground state.", "Another structure of this formula, one built by analogy with a form of YNi₄Si, in space group Cmmm, lies 30 meV per atom below the crystal."]}, "run_times": {"this_property": ["r²SCAN single point with independent-particle optics (6 atoms, 9×9×9 k-mesh, 101 bands, k·p interpolation between the k-points): 27 s on 4 vCPUs (AMD EPYC)."]}}